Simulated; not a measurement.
{"formula": "LiAcP4O12", "space_group": "C2/c", "property": "electric field gradients and quadrupole couplings", "method": {"name": "r²SCAN", "program": "dft", "known_error": "In our tests on 74 crystals, 83 quadrupole couplings of various elements lay typically 10% from the measured ones, and within 25% four times in five, though small ones can be far off."}, "notes": ["The gradients are for atoms at rest. Vzz is the tensor's principal value of largest size. A coupling is the size of eQVzz/h, for the isotope's tabulated quadrupole moment Q (Stone, IAEA, INDC(NDS)-0833, 2021). A site's number counts its element's sites in the structure's order.", "We haven't compared a gradient at Ac with measurement, so the known error doesn't cover it.", "The values leave out spin–orbit coupling.", "The remaining notes are on the crystal's structure and ground state.", "The gap in r²SCAN is typically 20 to 30% too narrow, by our tests."], "structure": {"cell": {"a": 16.844, "b": 7.175, "c": 10.112, "beta": 126.99}, "sites": [["Li", "4e", 0, 0.193, 0.25], ["Ac", "4e", 0, 0.6918, 0.25], ["P", "8f", 0.1398, 0.0656, 0.6101], ["P", "8f", 0.1521, 0.3271, 0.2072], ["O", "8f", 0.0672, 0.0103, 0.4319], ["O", "8f", 0.0784, 0.3798, 0.2375], ["O", "8f", 0.1154, 0.2256, 0.673], ["O", "8f", 0.1337, 0.3816, 0.0492], ["O", "8f", 0.1651, 0.1056, 0.2304], ["O", "8f", 0.2425, 0.1008, 0.637]], "relaxed_in": "r²SCAN", "starting_structure": "a guess, made by putting other elements into another crystal's structure, and relaxing or resizing it with learned potentials"}, "values": {"sites": {"Li": {"Vzz_1e21_V_per_m2": -0.051, "asymmetry": 0.68, "Vzz_axis": "along b", "isotope": "7Li", "quadrupole_coupling_size_MHz": 0.05, "highest_NQR_line_MHz": 0.027}, "Ac": {"Vzz_1e21_V_per_m2": -15.6, "asymmetry": 0.1}, "P1": {"Vzz_1e21_V_per_m2": -7.01, "asymmetry": 0.62}, "P2": {"Vzz_1e21_V_per_m2": -7.11, "asymmetry": 0.56}, "O1": {"Vzz_1e21_V_per_m2": 8.74, "asymmetry": 0.2, "isotope": "17O", "quadrupole_coupling_size_MHz": 5.41, "highest_NQR_line_MHz": 1.61}, "O2": {"Vzz_1e21_V_per_m2": 8.56, "asymmetry": 0.14, "isotope": "17O", "quadrupole_coupling_size_MHz": 5.3, "highest_NQR_line_MHz": 1.58}, "O3": {"Vzz_1e21_V_per_m2": 8.37, "asymmetry": 0.07, "isotope": "17O", "quadrupole_coupling_size_MHz": 5.18, "highest_NQR_line_MHz": 1.55}, "O4": {"Vzz_1e21_V_per_m2": 8.04, "asymmetry": 0.17, "isotope": "17O", "quadrupole_coupling_size_MHz": 4.98, "highest_NQR_line_MHz": 1.48}, "O5": {"Vzz_1e21_V_per_m2": 13.7, "asymmetry": 0.3, "isotope": "17O", "quadrupole_coupling_size_MHz": 8.49, "highest_NQR_line_MHz": 2.5}, "O6": {"Vzz_1e21_V_per_m2": 13.5, "asymmetry": 0.36, "isotope": "17O", "quadrupole_coupling_size_MHz": 8.34, "highest_NQR_line_MHz": 2.44}}}, "ground_state": {"method": "r²SCAN", "program": "dft", "energy_above_hull_meV_per_atom": 0, "magnetic_order": "none"}, "run_times": {"this_property": ["r²SCAN single point with electric field gradients (36 atoms, 96 k-points): 19 s on 16 vCPUs (Intel Xeon)."]}}